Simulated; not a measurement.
{"formula": "ScNi3B2", "space_group": "Imma", "property": "relaxed structure and formation energy", "method": {"name": "r²SCAN", "program": "dft", "known_error": "On alloys and other crystals with few anions or none in our tests, it missed measured formation enthalpies by 0.05 eV per atom and volumes by 1.5% on average. Its competing phases and elements may have used any of our builds. Put on one zero, their energies agreed within 0.13 meV per atom in nine of ten, but about one magnetic run in fifty ended in another state."}, "notes": ["A learned potential took the relaxation's first steps, and DFT finished it. No distortion of lower symmetry was looked for, except any that an order of spins or orbitals brings, so the crystal may be unstable against one.", "The hull is built from a list of measured and predicted phases of these elements, in the same method. Most of those were relaxed by a learned potential and then loosely by DFT, which in a few left the potential's cell as it was.", "In our tests the cohesive energies of 22 transition metals missed by 0.4 eV per atom on average, and a compound carries its elements' errors in proportion.", "The states at the Fermi level are averaged over about 0.1 eV.", "A label such as Ni1 counts that element's sites, in the structure's order.", "The formation energy is relative to hcp Sc (ferromagnetic in r²SCAN, unlike the real metal; the moments lower that metal by about 40 meV per Sc atom), ferromagnetic fcc Ni and α-rhombohedral B."], "values": {"formation_energy_eV_per_atom": -0.559, "energy_above_hull_meV_per_atom": 0, "cohesive_energy_eV_per_atom": 5.62, "band_gap_eV": 0.0, "states_at_fermi_level_per_eV_per_atom": 0.55, "unenhanced_sommerfeld_coefficient_mJ_per_K2_per_mol_of_atoms": 1.3, "density_g_per_cm3": 6.62, "volume_Å3_per_atom": 10.15, "magnetic_order": "none", "dimensions_of_bonding": 3, "is_polar": false, "nearest_neighbours_Å": {"Ni–B": 2.05, "Sc–B": 2.6}, "neighbours": {"Sc": "4 B (2 at 2.60 and 2 at 2.66 Å), 12 Ni at 2.71 to 3.00 Å and 2 Sc at 3.04 Å [2 more B at 3.10 Å]", "Ni1": "4 B at 2.19 Å, 4 Ni at 2.42 Å and 4 Sc (2 at 2.81 and 2 at 2.87 Å)", "Ni2": "4 B (2 at 2.05 and 2 at 2.06 Å), 5 Ni (2 at 2.42, 2 at 2.45 and 1 at 2.53 Å) and 4 Sc (2 at 2.71 and 2 at 3.00 Å)", "B": "6 Ni (2 at 2.05, 2 at 2.06 and 2 at 2.19 Å), 1 B at 2.06 Å and 2 Sc at 2.60 and 2.66 Å"}, "lowest_mixture_of_other_formulas": [{"formula": "Sc3Ni20B6", "space_group": "Fm-3m", "share_of_atoms": 0.725, "formation_energy_eV_per_atom": -0.429, "structure_is_from": "the Materials Project"}, {"formula": "ScB2", "space_group": "P6/mmm", "share_of_atoms": 0.275, "formation_energy_eV_per_atom": -0.903, "structure_is_from": "the Materials Project"}], "energy_above_that_mixture_meV_per_atom": 0}, "structure": {"cell": {"a": 6.08, "b": 8.347, "c": 4.798}, "sites": [["Sc", "4e", 0, 0.25, 0.7435], ["Ni", "4c", 0.25, 0.25, 0.25], ["Ni", "8f", 0.292, 0, 0], ["B", "8h", 0, 0.0658, 0.1815]], "relaxed_in": "r²SCAN", "before_relaxation": {"source": "a calculated one, made by putting other elements into a structure from the Materials Project or the Crystallography Open Database and relaxing it with the learned potential PET-OMat", "space_group": "Imma", "cell": {"a": 6.11, "b": 8.386, "c": 4.82}, "sites": [["Sc", "4e", 0, 0.25, 0.748], ["Ni", "4c", 0.25, 0.25, 0.25], ["Ni", "8f", 0.2911, 0, 0], ["B", "8h", 0, 0.0665, 0.1828]]}}, "notes_on_the_results": {"notes": ["Another structure of this formula, one built by analogy with a form of ScCo₃B₂, in space group P6/mmm, lies 52 meV per atom above the crystal.", "No lower state came from starting with parallel or opposed spins."]}, "run_times": {"relaxation_and_ground_state": ["r²SCAN single point, 6 runs (12 atoms): from 9 s (288 k-points, light settings) to 21 s (288 k-points, spin-polarised, light settings) on 4 vCPUs (AMD EPYC), summing to 90 s.", "r²SCAN single point, 5 runs: from 10 s (12 atoms, 768 k-points) to 17 s (24 atoms, 144 k-points, spin-polarised, light settings) on 16 vCPUs (AMD EPYC), summing to 75 s.", "r²SCAN relaxation, 2 runs (12 atoms): 11 s (360 k-points, 5 steps) and 23 s (768 k-points, 4 steps) on 16 vCPUs.", "r²SCAN single point with band energies (12 atoms, 384 k-points, bands at 286 k-points): 12 s on 16 vCPUs (AMD EPYC).", "Together these used 38 vCPU-minutes."]}}